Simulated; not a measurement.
{"formula": "Ca2AlF7", "space_group": "Pnma", "property": "elastic stiffness", "method": {"name": "r²SCAN, from the stresses under strains of about 1% with the atoms relaxed, at 0 K", "program": "dft", "known_error": "In our tests of r²SCAN on semiconductors and insulators without moments, the bulk modulus was typically 6% from the measured one (167 crystals), and the shear modulus 4%, mostly too high (57)."}, "notes": ["The constants are the independent ones, in Voigt's notation, with x along a and y in the plane of a and b.", "The first three moduli are a polycrystal's, as Hill's means of Reuss's and Voigt's bounds, and they give the sound speeds and the Debye temperature. The hydrostatic bulk modulus is a single crystal's, in the limit of zero pressure. The minimum conductivity is Cahill's estimate of what vibrations alone would carry in the same solid fully disordered, at high temperature, and isn't the crystal's.", "An elastically stable crystal can still have unstable vibrations.", "The remaining notes are on the crystal's structure and ground state.", "The gap of a halide in r²SCAN is typically 25 to 35% too narrow, by our tests."], "caution": "Some of these results are doubtful; see the notes after them.", "structure": {"cell": {"a": 7.677, "b": 6.987, "c": 9.525}, "sites": [["Ca", "4c", 0.1161, 0.25, 0.2415], ["Ca", "4c", 0.3044, 0.25, 0.8936], ["Al", "4c", 0.3118, 0.25, 0.5564], ["F", "4c", 0.0331, 0.25, 0.0088], ["F", "4c", 0.0967, 0.25, 0.6263], ["F", "4c", 0.374, 0.25, 0.1281], ["F", "8d", 0.1294, 0.5712, 0.1853], ["F", "8d", 0.2485, 0.5736, 0.9246]], "relaxed_in": "r²SCAN", "starting_structure": "a measured one from the Crystallography Open Database"}, "values": {"bulk_modulus_GPa": 78.2, "shear_modulus_GPa": 21.1, "young_modulus_GPa": 58.1, "poisson_ratio": 0.38, "elastically_stable": true, "elastic_constants_GPa": {"C11": 139, "C12": 25.4, "C13": 45.9, "C22": 175, "C23": 43.4, "C33": 166, "C44": 32.9, "C55": 2.0, "C66": 15.3}, "density_g_per_cm3": 3.12, "hydrostatic_bulk_modulus_GPa": 77.7, "bulk_modulus_bounds_GPa": [77.7, 78.8], "shear_modulus_bounds_GPa": [7.8, 34.4], "universal_anisotropy_index": 17, "bulk_over_shear_modulus": 3.71, "young_moduli_along_x_y_z_GPa": [125, 162, 143], "linear_compressibilities_along_x_y_z_per_TPa": [5.3, 4.08, 3.5], "longitudinal_sound_speed_km_per_s": 5.84, "transverse_sound_speed_km_per_s": 2.6, "mean_sound_speed_km_per_s": 2.93, "debye_temperature_K": 374, "minimum_lattice_thermal_conductivity_W_per_m_K": 1.1}, "ground_state": {"method": "r²SCAN", "program": "dft", "energy_above_hull_meV_per_atom": 1, "magnetic_order": "none"}, "notes_on_the_results": {"notes": ["The crystal is so anisotropic that its polycrystal's shear modulus, and what follows from that, is only a rough guide."]}, "run_times": {"this_property": ["r²SCAN relaxation in a fixed cell for the elastic constants, 6 runs (40 atoms, 36 k-points): from 10 s (3 steps) to 37 s (4 steps) on 16 vCPUs, summing to 2.6 min.", "r²SCAN relaxation in a fixed cell for the elastic constants (40 atoms, 36 k-points, 4 steps): 3 s on one H100 GPU.", "Together these used 41 vCPU-minutes and 3 s of an H100."]}}